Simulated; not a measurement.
{"material": "amorphous SiO₂/largely crystalline HfO₂ with an oxide layer of 75% Ba and 25% B", "family": "dipole layers between amorphous silica and largely crystalline hafnia", "design": {"dopant": "B", "codopant": "Ba", "share": 75}, "added_cations_1e14_per_cm2": {"B": 1.81, "Ba": 5.44}, "method": "Learned potentials made this structure. NEP89 quenched the two films, and PET-MAD relaxed them, and then, with every mass set to 25 u, melted the middle of the stack at 5000 K, held it at 3200 K for 4.5 ps, cooled it to 1400 K in 9 ps and then to 100 K, and relaxed it. r²SCAN at 500 eV (PAW, Γ point, dipole correction) then relaxed it for up to 12 steps, towards 0.12 eV/Å. Atoms tagged 0 stayed where the potentials put them, and those tagged 2 moved as one body. The undoped stacks' and crystalline oxides' values were calculated beforehand in the DFT code, with the same PAW files. A threshold shift is the vacuum step of a blank, which is the same stack with a layer of HfO₂, less this stack's.", "check_against_measurements": "This method missed its check: for six elements, differences between mean shifts were 0.32 V off, where 0.25 was allowed and predicting no change gives 0.44. That supports a large change's direction, and not its size. The other quantities are unchecked. No measured shift was compared for B. No measured shift was compared for Ba.", "limits": "There is no silicon channel, gate metal or fixed charge, and the layer was put at the interface by hand. The potentials have no explicit long-range electrostatics. PET-MAD's energies favour large dipoles more than r²SCAN's do, so it probably exaggerates differences between layers. The slab's free faces can set its gap. The melt's height is fixed by an assumed volume for each oxide, which the added thickness mostly repeats.", "note": "This is one small glass. Its step scatters from glass to glass by 0.6 to 1.2 V, depending on the layer, so only the mean of many is a prediction. A state's shares are as the DFT code divides it among the atoms, and another division would give other shares.", "zero_of_the_shifts": "The blank only adds HfO₂ to HfO₂, which should shift nothing, yet its vacuum step lies 0.26 ± 0.05 V from that of the stack with no layer, for an unknown cause. So the zero of these shifts is unsure by about that much, and those from the blank were mostly more negative than the measured ones.", "threshold_shift_of_all_cells_V": {"mean": -1.201, "standard_error": 0.093, "cells": 127, "mean_from_the_stack_with_no_layer": -0.94}, "r2SCAN": {"vacuum_step_hafnia_less_silica_eV": -0.454, "slab_gap_eV": 4.133, "highest_filled_state_shares": {"O": 0.95, "Si": 0.0, "Hf": 0.05, "Ba": 0.0, "B": 0.0}, "lowest_empty_state_shares": {"O": 0.58, "Si": 0.05, "Hf": 0.17, "Ba": 0.2, "B": 0.0}, "threshold_shift_V": -0.961, "largest_force_left_eV_per_angstrom": 0.057, "dopants": {"B": {"effective_coordination_number": 3.44, "oxygen_bond_angstrom": 1.421, "share_of_its_oxygens_on_Si": 0.43, "share_of_its_oxygens_on_Hf": 0.71}, "Ba": {"effective_coordination_number": 5.61, "oxygen_bond_angstrom": 2.76, "share_of_its_oxygens_on_Si": 0.53, "share_of_its_oxygens_on_Hf": 0.53}}, "Si_O_Si_bridges": 44, "oxygens_on_one_Si": 9, "O_O_bonds": 0}, "structure_from_the_learned_potentials": {"cell_angstrom": [10.5, 10.5, 29.0], "elements": "O O O O O Si Si O Si Si Si O Si Si O O O Si O Si Si O O Si Si Si O O O O O Si O O O O O O O O Si O O O Si O O O O O O O O Si O O O Si Si O Si Si Si O Si O Si O O O O O Hf O O O Hf O Hf O O O O O O O Hf O O O Hf Hf O O O O Hf O O O O O O Hf Hf O Hf O Hf O O Hf O O Hf Hf O O Hf O Hf O Hf O Hf O Hf O O Hf O Hf O O Hf O O O O O O O Hf Hf O O Ba Ba O O Ba O O Ba Ba O B O B O Ba", "tags": "10101100000011110010110100110001001100111010000101011100101101001011011021122222121211221221222121211111111222211122211221121112221212122121121111111111111111111", "positions_angstrom": [[10.498, 7.698, 10.882], [6.463, 9.793, 5.029], [7.245, 4.852, 11.976], [7.145, 3.904, 5.41], [4.749, 5.751, 11.702], [9.396, 0.766, 8.796], [5.062, 9.721, 5.867], [4.737, 3.018, 5.953], [2.286, 0.317, 5.946], [1.471, 7.931, 7.216], [6.609, 5.971, 8.302], [3.157, 4.156, 7.683], [3.698, 4.601, 11.191], [8.876, 4.611, 11.73], [1.347, 8.201, 8.807], [4.709, 3.058, 13.793], [5.326, 6.929, 7.928], [5.747, 4.28, 6.145], [2.714, 4.206, 12.412], [3.699, 2.698, 7.143], [0.671, 8.907, 10.068], [4.635, 3.33, 10.741], [3.79, 0.089, 5.311], [3.148, 3.66, 13.898], [8.681, 3.822, 5.978], [6.807, 9.943, 8.296], [10.093, 10.07, 9.655], [9.599, 5.875, 12.428], [4.597, 8.189, 5.757], [6.177, 4.528, 7.695], [0.676, 4.201, 8.322], [4.03, 1.931, 10.0], [8.748, 3.639, 7.598], [8.982, 10.395, 5.09], [2.71, 5.159, 10.024], [6.728, 6.126, 9.89], [1.889, 9.407, 6.658], [8.011, 6.479, 7.581], [9.804, 2.169, 9.53], [7.77, 0.674, 8.826], [2.174, 4.045, 8.947], [4.516, 2.015, 8.362], [2.05, 2.601, 14.367], [9.978, 0.842, 7.306], [9.97, 1.032, 5.69], [5.452, 10.163, 7.406], [8.366, 7.775, 5.267], [2.42, 2.606, 9.664], [2.732, 6.909, 6.963], [0.326, 7.92, 13.65], [0.962, 0.732, 5.082], [8.716, 8.5, 12.58], [1.691, 9.614, 11.11], [9.959, 7.45, 12.377], [9.45, 2.54, 5.331], [2.49, 1.681, 6.82], [6.527, 7.432, 12.324], [7.912, 9.303, 5.608], [5.742, 9.842, 10.854], [6.434, 9.076, 9.605], [9.066, 6.73, 6.322], [6.333, 6.1, 11.444], [4.341, 6.862, 6.618], [4.889, 5.607, 5.713], [3.094, 10.046, 11.845], [9.337, 5.275, 5.64], [9.725, 3.683, 8.887], [3.254, 1.082, 11.309], [0.046, 7.358, 6.652], [3.052, 9.88, 13.433], [9.198, 4.606, 10.112], [7.828, 9.237, 7.242], [9.532, 9.388, 22.431], [1.616, 5.996, 19.654], [8.709, 0.134, 17.99], [0.145, 0.638, 22.152], [6.864, 7.637, 23.522], [5.712, 2.388, 23.961], [4.273, 2.386, 22.442], [2.904, 9.379, 23.904], [5.623, 5.889, 16.439], [0.46, 5.888, 23.967], [3.638, 7.361, 18.074], [5.713, 5.891, 23.961], [8.772, 4.509, 17.771], [9.546, 0.343, 14.432], [6.864, 4.138, 23.527], [2.903, 5.882, 23.915], [9.486, 9.479, 20.292], [0.146, 4.136, 22.155], [9.529, 2.388, 22.434], [2.775, 7.69, 19.822], [2.867, 0.636, 21.956], [5.393, 4.136, 22.145], [2.904, 2.378, 23.92], [0.655, 1.299, 17.788], [9.531, 5.888, 22.43], [7.366, 4.343, 15.256], [0.46, 2.385, 23.971], [3.808, 1.011, 18.139], [1.093, 3.669, 18.243], [6.855, 1.909, 19.059], [9.145, 2.387, 20.275], [5.409, 4.108, 15.435], [2.471, 4.196, 19.806], [6.242, 4.364, 19.159], [9.399, 8.901, 14.778], [5.394, 7.634, 22.136], [4.275, 5.884, 22.441], [2.87, 7.624, 21.956], [8.151, 2.392, 23.899], [8.252, 7.734, 19.778], [8.977, 7.019, 15.771], [4.145, 6.023, 20.323], [1.612, 7.633, 23.541], [1.611, 4.133, 23.547], [8.12, 4.138, 21.942], [3.975, 9.356, 20.364], [5.091, 6.002, 18.499], [8.12, 0.642, 21.942], [6.861, 0.638, 23.525], [8.973, 5.819, 20.32], [2.929, 0.511, 19.822], [8.151, 9.388, 23.892], [5.099, 2.596, 18.557], [4.048, 2.415, 20.33], [7.924, 0.432, 19.837], [2.868, 4.126, 21.963], [0.461, 9.386, 23.968], [4.277, 9.384, 22.433], [5.494, 2.595, 16.578], [1.613, 0.634, 23.543], [1.698, 9.425, 19.208], [0.148, 7.638, 22.147], [8.17, 4.057, 19.723], [5.713, 9.388, 23.955], [8.152, 5.892, 23.894], [0.315, 9.202, 16.311], [8.122, 7.636, 21.94], [9.711, 7.742, 18.393], [6.926, 9.258, 19.857], [5.391, 0.638, 22.14], [10.391, 9.607, 18.218], [7.757, 5.837, 16.662], [7.179, 8.758, 14.292], [3.487, 4.928, 14.889], [6.711, 2.146, 12.391], [0.793, 6.071, 17.097], [6.722, 9.86, 12.152], [1.55, 2.141, 19.864], [0.541, 1.576, 12.426], [5.46, 0.89, 10.387], [9.15, 3.193, 12.379], [2.4, 0.55, 15.859], [8.793, 2.082, 16.361], [7.0, 6.82, 18.402], [1.005, 2.344, 18.593], [3.809, 4.307, 18.28], [7.298, 8.653, 12.887], [4.324, 9.132, 11.247], [4.615, 7.723, 14.169]]}, "structure_after_r2SCAN": {"cell_angstrom": [10.5, 10.5, 29.0], "elements": "O O O O O Si Si O Si Si Si O Si Si O O O Si O Si Si O O Si Si Si O O O O O Si O O O O O O O O Si O O O Si O O O O O O O O Si O O O Si Si O Si Si Si O Si O Si O O O O O Hf O O O Hf O Hf O O O O O O O Hf O O O Hf Hf O O O O Hf O O O O O O Hf Hf O Hf O Hf O O Hf O O Hf Hf O O Hf O Hf O Hf O Hf O Hf O O Hf O Hf O O Hf O O O O O O O Hf Hf O O Ba Ba O O Ba O O Ba Ba O B O B O Ba", "tags": "10101100000011110010110100110001001100111010000101011100101101001011011021122222121211221221222121211111111222211122211221121112221212122121121111111111111111111", "positions_angstrom": [[10.338, 7.683, 10.8], [6.463, 9.793, 5.029], [7.175, 4.787, 11.928], [7.145, 3.904, 5.41], [4.675, 5.678, 11.707], [9.371, 0.78, 8.784], [5.062, 9.721, 5.867], [4.737, 3.018, 5.953], [2.286, 0.317, 5.946], [1.471, 7.931, 7.216], [6.609, 5.971, 8.302], [3.157, 4.156, 7.683], [3.642, 4.533, 11.173], [8.812, 4.615, 11.74], [1.324, 8.199, 8.8], [4.591, 2.996, 13.771], [5.326, 6.929, 7.928], [5.747, 4.28, 6.145], [2.603, 4.085, 12.326], [3.699, 2.698, 7.143], [0.581, 8.878, 10.039], [4.604, 3.29, 10.735], [3.79, 0.089, 5.311], [3.04, 3.619, 13.841], [8.681, 3.822, 5.978], [6.807, 9.943, 8.296], [10.037, 10.066, 9.621], [9.496, 5.909, 12.432], [4.597, 8.189, 5.757], [6.177, 4.528, 7.695], [0.676, 4.201, 8.322], [4.018, 1.912, 9.985], [8.748, 3.639, 7.598], [8.982, 10.395, 5.09], [2.686, 5.154, 10.009], [6.693, 6.124, 9.888], [1.889, 9.407, 6.658], [8.011, 6.479, 7.581], [9.795, 2.174, 9.527], [7.746, 0.697, 8.802], [2.167, 4.043, 8.937], [4.516, 2.015, 8.362], [1.926, 2.583, 14.332], [9.978, 0.842, 7.306], [9.97, 1.032, 5.69], [5.452, 10.163, 7.406], [8.366, 7.775, 5.267], [2.397, 2.599, 9.63], [2.732, 6.909, 6.963], [0.172, 8.118, 13.515], [0.962, 0.732, 5.082], [8.512, 8.484, 12.45], [1.578, 9.564, 11.105], [9.804, 7.493, 12.311], [9.45, 2.54, 5.331], [2.49, 1.681, 6.82], [6.378, 7.364, 12.319], [7.912, 9.303, 5.608], [5.625, 9.8, 10.781], [6.426, 9.06, 9.581], [9.066, 6.73, 6.322], [6.252, 6.033, 11.433], [4.341, 6.862, 6.618], [4.889, 5.607, 5.713], [3.015, 9.998, 11.748], [9.337, 5.275, 5.64], [9.721, 3.696, 8.893], [3.172, 1.023, 11.2], [0.046, 7.358, 6.652], [3.03, 9.871, 13.336], [9.192, 4.602, 10.124], [7.828, 9.237, 7.242], [9.337, 9.841, 22.133], [1.457, 6.412, 19.391], [8.556, 0.763, 17.709], [-0.05, 1.091, 21.854], [6.669, 8.091, 23.224], [5.517, 2.841, 23.663], [4.078, 2.839, 22.144], [2.709, 9.832, 23.606], [5.425, 6.136, 16.124], [0.265, 6.341, 23.669], [3.407, 7.775, 17.702], [5.518, 6.344, 23.663], [8.597, 4.893, 17.494], [9.039, 0.56, 13.996], [6.669, 4.592, 23.229], [2.708, 6.336, 23.617], [9.308, 9.948, 19.983], [-0.049, 4.589, 21.857], [9.334, 2.841, 22.136], [2.614, 8.117, 19.512], [2.672, 1.089, 21.658], [5.198, 4.589, 21.847], [2.709, 2.832, 23.622], [0.586, 1.686, 17.446], [9.336, 6.341, 22.132], [7.264, 4.68, 14.946], [0.266, 2.838, 23.673], [3.73, 1.431, 17.901], [0.897, 4.072, 17.913], [6.593, 2.483, 19.286], [9.053, 2.848, 19.975], [5.362, 4.282, 15.212], [2.261, 4.577, 19.517], [6.083, 4.855, 18.795], [9.174, 9.145, 14.56], [5.199, 8.087, 21.838], [4.08, 6.337, 22.143], [2.675, 8.077, 21.658], [7.956, 2.845, 23.601], [8.041, 8.172, 19.457], [8.904, 7.277, 15.571], [4.021, 6.542, 20.001], [1.417, 8.086, 23.242], [1.416, 4.586, 23.249], [7.925, 4.591, 21.644], [3.781, 9.786, 20.06], [4.894, 6.431, 18.162], [7.925, 1.095, 21.644], [6.666, 1.092, 23.227], [8.762, 6.263, 20.009], [2.76, 0.945, 19.538], [7.956, 9.842, 23.594], [4.97, 3.063, 18.375], [3.798, 2.885, 20.054], [7.746, 0.901, 19.56], [2.673, 4.579, 21.665], [0.266, 9.839, 23.67], [4.082, 9.837, 22.135], [5.656, 2.912, 16.486], [1.418, 1.087, 23.245], [1.541, 9.871, 18.838], [-0.047, 8.092, 21.848], [7.981, 4.453, 19.466], [5.518, 9.841, 23.656], [7.957, 6.345, 23.596], [0.056, 9.683, 16.02], [7.927, 8.089, 21.641], [9.493, 8.242, 18.09], [6.758, 9.727, 19.492], [5.196, 1.091, 21.842], [10.18, 10.109, 17.954], [7.573, 6.177, 16.39], [7.012, 8.752, 14.231], [3.374, 4.965, 14.707], [6.805, 1.923, 12.568], [0.569, 6.482, 16.888], [6.513, 9.783, 12.126], [1.354, 2.552, 19.546], [0.535, 1.617, 12.257], [5.413, 0.863, 10.372], [9.14, 3.231, 12.436], [2.474, 0.551, 15.784], [8.975, 2.561, 15.935], [6.791, 7.284, 18.037], [0.855, 2.748, 18.26], [3.627, 4.7, 18.024], [7.107, 8.591, 12.83], [4.191, 9.079, 11.064], [4.394, 7.682, 14.082]]}, "run_times": ["melt and quench of 2 cells with the learned potential PET-MAD, 64 runs (161 atoms): 2,412 to 5,776 s each on 4 vCPUs (AMD EPYC, Intel Xeon).", "r²SCAN relaxation, 127 runs (161 atoms): 145 to 1,361 s each on 16 vCPUs (AMD EPYC, Intel Xeon).", "HSE06 single point, 4 runs (161 atoms): 415 to 1,049 s each on 16 vCPUs (AMD EPYC, Intel Xeon)."]}